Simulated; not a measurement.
{"formula": "Sn0.25Ir0.75O2", "space_group": "P4_2/mnm", "property": "random alloy", "of": {"alloy": "Sn1-xIrxO2", "x": 0.75}, "method": {"name": "r²SCAN on a special quasirandom cell of 60 atoms, at 0 K and without the entropy of mixing", "program": "The DFT code (the second only in the runs whose times name it), and icet 4.0 for the arrangement", "known_error": "We have no test on such alloys, and in our tests on six alloys of two metals, the mixing energy missed the measured or fitted one by 17 meV per atom on average, and by 48 in Cu–Au."}, "notes": ["In our tests on metals, r²SCAN made strong magnets' moments 14% too large on average, and gave moments to many that have no magnetic order, which can also shift a mixing energy.", "Without a U, r²SCAN's gap in a compound with moments on an open d shell can be several times too narrow, or missing.", "Spin–orbit coupling is left out, though it is strong on Ir, and can change or remove the moments, and with them the order and any gap.", "The distances are means over each shared site's 6 nearest atoms.", "The formation energy is relative to fcc Ir, grey Sn and O₂ molecules.", "Our list of phases has no other structure of this formula, so none was compared."], "structure": {"cell": {"a": 4.557, "c": 3.18}, "sites": [[{"Sn": 0.25, "Ir": 0.75}, "2a", 0, 0, 0], ["O", "4f", 0.308, 0.308, 0]], "relaxed_in": "r²SCAN", "starting_structure": "one between the relaxed SnO2 and IrO2, both begun in the structure of SnO2, which is a measured one from the Crystallography Open Database"}, "values": {"mixing_energy_meV_per_atom": 41.2, "interaction_parameter_eV_per_shared_site": 0.659, "formation_energy_eV_per_atom": -1.138, "net_spin_moment_μB_per_atom": 0.01, "mean_sizes_of_spin_moments_in_atomic_spheres_μB": {"Ir": 0.14}, "density_g_per_cm3": 10.35, "volume_Å3_per_atom": 11.01, "volume_above_vegards_law_percent": 0.3, "mean_nearest_neighbour_distances_Å": {"Sn–O": 2.05, "Ir–O": 1.99}}, "ground_state": {"method": "r²SCAN", "program": "dft", "energy_above_hull_meV_per_atom": 41}, "notes_on_the_results": {"notes": ["The cell has no gap in r²SCAN, so HSE06 wasn't run.", "The mixing energy takes the end members on the cell's own k-points, and would be 41.3 meV per atom with them on their usual meshes. In our tests on small cells of metals, the k-points left errors of up to 4 meV per atom in the mixing energy.", "Neither end member was found to have moments. The cell was first relaxed without spin, and then again from 3 μB on each Ir, all parallel. That ended 0.99 meV per atom lower, and gives the values. No other start was tried, so a lower state may exist. A run without spin in both builds of the DFT code puts its energy on the end members' scale, which shifts it by 0.03 meV per atom.", "Of its spins of over 0.2 μB, 1 of the 3 on Ir ended against the net moment, and 1 of the 3 on Ir had turned over.", "The structure is the supercell's average, in SnO2's symmetry, and the atoms lie up to 0.08 Å from its sites. A learned potential took the relaxation's first steps, and DFT finished it."]}, "run_times": {"this_property": ["r²SCAN single point, 19 runs: from 2 s (6 atoms, 72 k-points) to 68 s (6 atoms, 1,408 k-points, spin-polarised) on 4 vCPUs, summing to 7.1 min.", "r²SCAN single point, 4 runs: from 13 s (12 atoms, 192 k-points, spin-polarised, light settings) to 6.1 min (60 atoms, 168 k-points) on 16 vCPUs, summing to 6.9 min.", "r²SCAN relaxation (6 atoms, 175 k-points, 4 steps): 6 s on 4 vCPUs (Intel Xeon).", "r²SCAN relaxation, 3 runs (5 steps): from 20 s (6 atoms, 588 k-points, spin-polarised) to 16 min (60 atoms, 4×4×4 k-mesh) on 16 vCPUs, summing to 16 min.", "r²SCAN single point with band energies, 3 runs (6 atoms): from 3 s (175 k-points, bands at 3 k-points) to 16 s (648 k-points, bands at 312 k-points) on 4 vCPUs (Intel Xeon), summing to 23 s.", "r²SCAN+SOC single point with band energies (6 atoms, 72 k-points, bands at 9 k-points): 10 s on 4 vCPUs (Intel Xeon).", "The learned potential PET-MAD, first guess at the structure, which DFT may not use (6 atoms): 17 s on 4 vCPUs (Intel Xeon).", "The learned potential PET-MAD, relaxations of the shaken end members, with the choice of their supercell (60 atoms): 33 s on 4 vCPUs (Intel Xeon).", "icet and the learned potential PET-MAD, search for a special quasirandom structure, and its relaxation to start DFT from (60 atoms): 38 s on 4 vCPUs (Intel Xeon).", "r²SCAN single point, 2 runs (60 atoms, spin-polarised): 17 min (168 k-points) and 20 min (4×4×4 k-mesh) on 16 vCPUs (Intel Xeon).", "r²SCAN single point (60 atoms, 4×4×4 k-mesh): 8.9 min on 4 vCPUs (Intel Xeon).", "r²SCAN relaxation (60 atoms, 4×4×4 k-mesh, spin-polarised, 4 steps): 14 min on 16 vCPUs (Intel Xeon).", "Together these used 21 vCPU-hours.", "Of these, the runs added for a random alloy's supercell used 21 vCPU-hours.", "Its runs, timed or not, include those on its pure end members."]}}